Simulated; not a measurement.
{"formula": "PbHgTeO6", "space_group": "P-31c", "property": "electric field gradients and quadrupole couplings", "method": {"name": "r²SCAN", "program": "dft", "known_error": "These runs use's own PAW data, which differ from the ground state's."}, "notes": ["The gradients are for atoms at rest. Vzz is the tensor's principal value of largest size. A coupling is the size of eQVzz/h, for the isotope's tabulated quadrupole moment Q (Stone, IAEA, INDC(NDS)-0833, 2021).", "Spin–orbit coupling is left out, which can move the gradients at and beside Pb, Hg and Te. In our tests it moved some heavy elements' by next to nothing, and Bi's in Bi₂Se₃ by over half.", "We haven't compared a gradient at Pb and Hg with measurement, so the known error doesn't cover it."], "caution": "The crystal's structure or ground state is in some doubt; see the notes after the results.", "structure": {"cell": {"a": 5.47, "c": 9.616}, "sites": [["Pb", "2c", "1/3", "2/3", 0.25], ["Hg", "2b", 0, 0, 0], ["Te", "2d", "2/3", "1/3", 0.25], ["O", "12i", 0.032, 0.3822, 0.6361]], "relaxed_in": "r²SCAN", "starting_structure": "a calculated one from the Alexandria database"}, "values": {"sites": {"Pb": {"Vzz_1e21_V_per_m2": 21.0, "asymmetry": 0.0}, "Hg": {"Vzz_1e21_V_per_m2": 0.53, "asymmetry": 0.0, "Vzz_axis": "along c", "isotope": "201Hg", "quadrupole_coupling_size_MHz": 4.94, "highest_NQR_line_MHz": 2.47}, "Te": {"Vzz_1e21_V_per_m2": 3.98, "asymmetry": 0.0}, "O": {"Vzz_1e21_V_per_m2": -12.0, "asymmetry": 0.65, "isotope": "17O", "quadrupole_coupling_size_MHz": 7.46, "highest_NQR_line_MHz": 2.09}}}, "ground_state": {"method": "r²SCAN", "program": "dft", "energy_above_hull_meV_per_atom": 50, "magnetic_order": "none"}, "notes_on_the_results": {"notes": ["The remaining notes are on the crystal's structure and ground state.", "In r²SCAN, a gap as narrow as this crystal's is often half the real one, or less."]}, "run_times": {"this_property": ["r²SCAN single point with electric field gradients (18 atoms, 196 k-points): 32 s on 4 vCPUs (Intel Xeon)."]}}